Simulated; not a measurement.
{"formula": "Y5Bi4As", "space_group": "I4/mmm", "property": "orbital make-up of the electronic states", "method": {"name": "r²SCAN+rVV10, with Löwdin's projections of the states", "program": "our DFT code", "known_error": "In our tests on 61 crystals, our DFT code and VASP agreed within 0.05 eV on a centre and 1 point on a share nine times in ten, but another choice of orbitals often changes a share by 10 to 60% of itself, and typically moves a centre by 0.1 eV, or by 0.3 for an early metal's d and 0.7 for a metal's p."}, "notes": ["Our DFT code projects the states on free atoms' orbitals, made orthogonal by Löwdin's method, and our own script averages over energy, so counts and shares are approximate.", "A shell's centre is the mean energy of the middle 80% of its filled states, over all its element's atoms, and its marks are the means around their 10% and 90% points. Its count includes its share of the bonds, so a formally empty shell has one too.", "Energies are from the Fermi level, and states are counted down to −17 eV. A shell may have gaps between its marks, so its centre is a mean and needn't be a level. Weight in a distant band can pull a mark far out, and the centre too.", "Densities of states are of both spins, and are converged to about 5%, except beside narrow peaks and in dips. Those at the Fermi level are averaged over about 0.1 eV, so beside a steep edge they take in its tail.", "The rest of the states lies in shells that aren't named, such as most elements' outer s, or in no orbital, as between the atoms. Most metals' empty p shells aren't projected on, so their neighbours' counts and shares take in part of that weight.", "The d shell of Y is wide enough to take in part of the neighbours' states, so its weight in the filled states and at the Fermi level can be too high.", "These states are calculated without spin–orbit coupling, which would split Bi 6p."], "structure": {"cell": {"a": 4.389, "c": 30.969}, "sites": [["Y", "2a", 0, 0, 0], ["Y", "4e", 0, 0, 0.2006], ["Y", "4e", 0, 0, 0.4068], ["Bi", "4e", 0, 0, 0.0993], ["Bi", "4e", 0, 0, 0.3025], ["As", "2b", 0, 0, 0.5]], "relaxed_in": "r²SCAN+rVV10", "starting_structure": "a calculated one from the Alexandria database"}, "values": {"filled_shells": {"Y 4d": {"electrons_per_atom": 1.9, "centre_eV": null, "lower_mark_eV": null, "upper_mark_eV": -1.1}, "Bi 6s": {"electrons_per_atom": 1.6, "centre_eV": -10.81, "lower_mark_eV": -11.2, "upper_mark_eV": -10.2}, "Bi 6p": {"electrons_per_atom": 3.9, "centre_eV": -2.27, "lower_mark_eV": -3.7, "upper_mark_eV": -1.1}, "As 4s": {"electrons_per_atom": 1.6, "centre_eV": -10.53, "lower_mark_eV": -10.8, "upper_mark_eV": -10.3}, "As 4p": {"electrons_per_atom": 4.1, "centre_eV": -2.52, "lower_mark_eV": -3.7, "upper_mark_eV": -1.5}}, "states_at_the_fermi_level_per_eV_per_atom": 0.11, "mean_states_per_eV_per_atom_in_ranges_from_the_fermi_level": {"−1.5 to 0 eV": 0.37, "−0.3 to 0 eV": 0.11, "0 to 0.3 eV": 0.11, "0 to 1.5 eV": 0.29}, "shares_at_the_fermi_level_percent": {"Y 4d": 65, "Bi 6p": 29, "As 4p": 4, "the rest": 3}, "states_at_the_fermi_level_per_eV_per_atom_of_its_element": {"Y 4d": 0.14, "Bi 6s": 0.001, "Bi 6p": 0.08, "As 4s": 0.0, "As 4p": 0.042}}, "ground_state": {"method": "r²SCAN+rVV10", "program": "our DFT code", "energy_above_hull_meV_per_atom": 36, "magnetic_order": "none"}, "notes_on_the_results": {"notes": ["Part of Y 4d lies far down, among the s bands, which pull its lower mark down to −8.2 eV, and can pull its centre too, which comes out at −2.48 eV, so neither is given as a value.", "Within 1.5 eV of the Fermi level the density of states, per eV and atom and averaged over about 0.1 eV, is highest (1.02) at the lower end of that range. Within 1.5 eV of the Fermi level it is lowest (0.098) at +0.05 eV.", "The remaining notes are on the crystal's structure and ground state.", "Spin–orbit coupling takes the ground state's density of states at the Fermi level from 0.11 to 0.15 per eV per atom."]}, "run_times": {"this_property": ["Our DFT code, r²SCAN+rVV10 single point with density of states (10 atoms, 8×8×8 k-mesh, 15×15×15 k-mesh for the density of states): 45 s on 16 vCPUs (AMD EPYC)."]}}